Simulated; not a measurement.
{"formula": "HgSiSe3", "space_group": "P-1", "property": "effective masses", "method": {"name": "r²SCAN+rVV10 without spin–orbit coupling or phonons, as the bare bands' conductivity masses, averaged over each edge's carriers at 300 K", "program": "The DFT code and BoltzTraP2 26.3.1", "known_error": "In our tests against HSE06 with spin–orbit coupling, r²SCAN's mean masses were 8% off for the electrons of 12 semiconductors and 13% off for the holes of nine, which were mostly too light."}, "notes": ["A carrier's mass is the harmonic mean over directions.", "The distance to the next band is the least at one k-point, among the states within 0.1 eV of the edge.", "Coordinates of k are in the reciprocal axes of the conventional cell.", "The remaining notes are on the crystal's structure and ground state.", "The gap in r²SCAN+rVV10 is typically 20 to 30% too narrow, by our tests."], "structure": {"cell": {"a": 6.341, "b": 6.575, "c": 7.566, "alpha": 100.86, "beta": 89.78, "gamma": 119.39}, "sites": [["Hg", "2i", 0.1869, 0.3912, 0.3663], ["Si", "2i", 0.4182, 0.8236, 0.8251], ["Se", "2i", 0.0674, 0.4634, 0.7613], ["Se", "2i", 0.363, 0.1467, 0.9202], ["Se", "2i", 0.3677, 0.14, 0.4226]], "relaxed_in": "r²SCAN+rVV10", "starting_structure": "a calculated one from the Alexandria database"}, "values": {"electron_mass_mₑ": 1.2, "electron_masses_by_direction_mₑ": {"at 6° from b": 0.58, "at 9° from the normal to the bc plane": 2.3, "at 7° from the normal to the ab plane": 3.0}, "electron_density_of_states_mass_mₑ": 2.7, "effective_density_of_conduction_states_at_300_K_per_cm3": 1.1e+20, "conduction_bottom_at": "near k = (−0.13, 0.53, 0.1)", "distance_to_the_next_conduction_band_eV": 0.36, "hole_mass_mₑ": 1.1, "hole_masses_by_direction_mₑ": {"at 7° from c": 0.5, "at 18° from [110]": 1.9, "at 7° from [1−10]": 8.7}, "hole_density_of_states_mass_mₑ": 2.8, "effective_density_of_valence_states_at_300_K_per_cm3": 1.2e+20, "valence_top_at": "near k = (0.29, −0.57, 0.02)", "distance_to_the_next_valence_band_eV": 0.31}, "ground_state": {"method": "r²SCAN+rVV10", "program": "dft", "energy_above_hull_meV_per_atom": 31, "magnetic_order": "none"}, "notes_on_the_results": {"notes": ["The conduction band comes within 0.02 eV of its bottom at a point near k = (0.04, −0.48, 0.17) too."]}, "run_times": {"this_property": ["r²SCAN+rVV10 single point with band energies, 5 runs (10 atoms, 48 k-points): from 8 s (bands at 123 k-points) to 25 s (bands at 320 k-points) on 16 vCPUs, summing to 90 s.", "r²SCAN+rVV10 single point with band energies (10 atoms, 48 k-points, bands at 2 k-points): 10 s on 4 vCPUs (AMD EPYC).", "BoltzTraP2, band interpolation and Boltzmann transport (10 atoms, 4 bands, 617 irreducible k-points): 9 s on 4 vCPUs (Intel Xeon).", "Together these used 25 vCPU-minutes."]}}